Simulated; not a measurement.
{"formula": "FeGe(OH)6", "space_group": "P-1", "property": "the elastic constants, and the bulk, shear and Young's moduli", "method": {"name": "small strains, starting from the crystal as relaxed in vdW-DF-cx", "program": "VASP 6.6.1", "run_in": "vdW-DF-cx", "as_run": ["VASP strained the relaxed crystal, in vdW-DF-cx."], "in_general": "The cell is strained slightly along each independent direction, its atoms are relaxed, and the elastic constants are read from the stresses, in the ground state's own method and magnetic order. The moduli are Hill's means for a dense polycrystal at 0 K. They say how a perfect crystal gives at first, and nothing of when it yields or breaks. Our DFT code, VASP or ABINIT gives the forces and stresses, and our own scripts fit the constants to them. Outside our DFT code they also relax the atoms, and they correct VASP's stress for its cutoff.", "caveats": ["The real crystal is in P4₂/n, with its H disordered. This is an ordered model of it."]}, "notes": ["VASP strained the relaxed crystal, in vdW-DF-cx."], "values": {"bulk_modulus_in_GPa": null, "shear_modulus_in_GPa": null, "Young's_modulus_in_GPa": null}, "structure": {"cell": {"a": 7.402, "b": 7.493, "c": 7.512, "alpha": 90.13, "beta": 90.26, "gamma": 90.25}, "sites": [["Fe", "1a", 0, 0, 0], ["Fe", "1e", 0.5, 0.5, 0], ["Fe", "1f", 0.5, 0, 0.5], ["Fe", "1g", 0, 0.5, 0.5], ["Ge", "1b", 0, 0, 0.5], ["Ge", "1c", 0, 0.5, 0], ["Ge", "1d", 0.5, 0, 0], ["Ge", "1h", 0.5, 0.5, 0.5], ["O", "2i", 0.0599, 0.4252, 0.7658], ["O", "2i", 0.0749, 0.0763, 0.732], ["O", "2i", 0.087, 0.7361, 0.9377], ["O", "2i", 0.089, 0.7649, 0.5545], ["O", "2i", 0.2343, 0.0676, 0.4167], ["O", "2i", 0.2374, 0.4327, 0.0778], ["O", "2i", 0.2633, 0.0826, 0.0626], ["O", "2i", 0.2649, 0.4205, 0.4277], ["O", "2i", 0.4109, 0.5555, 0.7345], ["O", "2i", 0.4149, 0.9408, 0.7635], ["O", "2i", 0.4274, 0.7671, 0.0745], ["O", "2i", 0.4364, 0.7353, 0.4284], ["H", "2i", 0.0676, 0.2899, 0.7577], ["H", "2i", 0.097, 0.7397, 0.8054], ["H", "2i", 0.203, 0.0336, 0.7421], ["H", "2i", 0.2158, 0.7607, 0.5087], ["H", "2i", 0.2397, 0.0605, 0.2828], ["H", "2i", 0.2415, 0.4374, 0.2127], ["H", "2i", 0.2592, 0.2181, 0.0588], ["H", "2i", 0.26, 0.2863, 0.4355], ["H", "2i", 0.2845, 0.5083, 0.7372], ["H", "2i", 0.2974, 0.7568, 0.0347], ["H", "2i", 0.4025, 0.8082, 0.7595], ["H", "2i", 0.4318, 0.7396, 0.2948]], "relaxed_in": "vdW-DF-cx", "starting_structure": "one from the Crystallography Open Database (Ross et al., American Mineralogist, 1988), to which we added H by geometry"}, "notes_on_the_results": {"notes": ["Stiffness: no result. A strained cell's calculation didn't finish."]}, "run_times": {"this_calculation": ["VASP, vdW-DF-cx single point (56 atoms, 4×4×4 k-mesh, spin-polarised): 50 min on 32 vCPUs (AMD EPYC).", "The learned potential PET-OMat, finite-difference Hessian to precondition DFT's relaxation (56 atoms): 29 s on 4 vCPUs (AMD EPYC).", "VASP, vdW-DF-cx relaxation in a fixed cell for the elastic constants, unfinished (56 atoms, 6×6×6 k-mesh, spin-polarised): 5.0 h on 32 vCPUs (Intel Xeon).", "Together these used 187 vCPU-hours."]}}